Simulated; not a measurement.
{"formula": "Zr2CuGe", "space_group": "P2_1/m", "property": "electric field gradients and quadrupole couplings", "method": {"name": "r²SCAN", "program": "dft", "known_error": "In our tests on 74 crystals, none a known magnet or with a U, 83 quadrupole couplings lay typically 10% from the measured ones, but small ones can be far off, and in four salts with nearly degenerate d orbitals Fe's Mössbauer splittings were mostly 1.6 to 3 times too large."}, "notes": ["The gradients are for atoms at rest. Vzz is the tensor's principal value of largest size. A coupling is the size of eQVzz/h, for the isotope's tabulated quadrupole moment Q (Stone, IAEA, INDC(NDS)-0833, 2021). A site's number counts its element's sites in the structure's order.", "The gradients are those of the magnetic state, whose order, uneven filling of the orbitals or slight distortion can give a site a gradient or an asymmetry that the structure's symmetry forbids. Where it makes a site's atoms differ, the largest is given. An NQR line leaves out the hyperfine field of that order, which would split it."], "caution": "Some of these results are doubtful; see the notes after them.", "structure": {"cell": {"a": 5.42, "b": 3.792, "c": 7.605, "beta": 110.37}, "sites": [["Zr", "2e", 0.2091, 0.25, 0.4213], ["Zr", "2e", 0.2074, 0.25, 0.9331], ["Cu", "2e", 0.6486, 0.25, 0.7888], ["Ge", "2e", 0.6544, 0.25, 0.2899]], "relaxed_in": "r²SCAN", "starting_structure": "a calculated one from the Alexandria database"}, "values": {"sites": {"Zr1": {"Vzz_1e21_V_per_m2": -0.48, "asymmetry": 0.84, "isotope": "91Zr", "quadrupole_coupling_size_MHz": 2.05, "highest_NQR_line_MHz": 0.557}, "Zr2": {"Vzz_1e21_V_per_m2": -2.65, "asymmetry": 0.21, "isotope": "91Zr", "quadrupole_coupling_size_MHz": 11.3, "highest_NQR_line_MHz": 3.35}, "Cu": {"Vzz_1e21_V_per_m2": -1.19, "asymmetry": 0.89, "Vzz_axis": "at 52° to its shortest bond (to Ge)", "isotope": "63Cu", "quadrupole_coupling_size_MHz": 6.35, "highest_NQR_line_MHz": 3.56}, "Ge": {"Vzz_1e21_V_per_m2": -0.87, "asymmetry": 0.49, "isotope": "73Ge", "quadrupole_coupling_size_MHz": 4.13, "highest_NQR_line_MHz": 0.675}}}, "ground_state": {"method": "r²SCAN", "program": "dft", "energy_above_hull_meV_per_atom": 60, "magnetic_order": "ferromagnetic", "kind_of_order_is_decided_in_this_method": false}, "notes_on_the_results": {"notes": ["By Löwdin's projections, Cu's d orbitals hold 9.60 electrons, and dxy + dx²−y² − (dxz + dyz)/2 − dz² is +0.01, with z along the axis of Vzz. These counts move charge from anions to cations, so they compare only between sites with like neighbours, and to about 0.03 electron. A positive imbalance makes Vzz more positive, but uneven p orbitals, which aren't counted, often outweigh it.", "At Zr1, Zr2 and Ge, a coarser mesh of k-points may change the gradient by up to a quarter, or by 0.04 × 10²¹ V/m² where it is small.", "Where the asymmetry is near 1, Vzz's sign and axis say little.", "The remaining notes are on the crystal's structure and ground state.", "The magnetic order is undecided, since the lowest states are too close to rank with confidence. DFT often gives a metal weak moments that the real one lacks, so this one's may not be real."]}, "run_times": {"this_property": ["r²SCAN single point with electric field gradients, 2 runs (8 atoms, spin-polarised): 94 s (1,296 k-points) and 3.4 min (2,688 k-points) on 16 vCPUs (AMD EPYC).", "r²SCAN single point (8 atoms, 630 k-points, spin-polarised): 55 s on 16 vCPUs (AMD EPYC).", "Together these used 93 vCPU-minutes."]}}